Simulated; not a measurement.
{"material": "AuGa₂ on In₂AsP(001)", "family": "semiconductors under one contact", "design": {"semiconductor": "In2AsP", "face": "(001)", "contact": "AuGa2"}, "name": "AuGa₂ on In₂AsP(001)", "semiconductor": "In2AsP", "semiconductor_face": "(001)", "contact": "AuGa2", "contact_structure": "fluorite type", "contact_space_group": "Fm-3m", "spin": "none, so any magnetic order is left out", "terminating_element": null, "segregated_element": null, "method": "Periodic cells of alternating semiconductor and contact, each with two interfaces and its own orientation of the contact, which takes the strain. The learned potential PET-MAD chose each cell's endings and arrangement. Our DFT code then relaxed all but the semiconductor's middle in r²SCAN (PAW, 480 eV). A barrier joins r²SCAN's Fermi level to the bulk's HSE06 band edges through the electrostatic potential in that middle, with spin–orbit coupling in the valence edge. It and the interface energy are means of the cell's two interfaces. The interface energy is against the bulk semiconductor and the strained contact, whose strain energy is the learned potential's, at the chemical potentials given, which are in the middle of any range that is left free, and against the pure element for any added atoms. That with no reservoir has each cell at the potentials that favour it least, of those that the two crystals allow with the difference between the two mixed elements held as given. A relaxation has settled once its forces are under 0.12 eV/Å and the next step promises under 0.03 eV, or once they are under 0.35 eV/Å and two steps have gained under 0.03 eV.", "check_against_measurements": {"summary": "The calculated electron barriers were compared with 84 published values, for cleanly laid metals and a few silicides on 16 semiconductors, and their difference between two semiconductors under one contact was 0.42 eV off (root mean square), or 0.38 eV without two partly finished cases. Diamond, SiC, GaN and ZnO were then set aside, as their barriers had been 0.6 to 1.2 eV off in separate checks of changing the contact, and on the other eleven it was 0.30 eV off, against 0.58 eV for predicting none, with barriers that were 0.16 eV too low on average, and nearly 0.4 eV on ZnS, ZnTe and CdTe. The difference between two contacts on one III–V crystal was worse than predicting none, and so was that between two nitrides or other such compounds on Si or Ge. On Ge, counting a later comparison, six of the seven contacts that were calculated under 0.35 eV measure 0.49 to 0.60. The ordered alloys, InAs, GaSb, AlSb, AlP, BP, BAs, BeTe, CdSe, the polar faces of CdS, compound contacts on any of these but Si and Ge, hole barriers, interface energies and the effect of changing the face are unchecked.", "properties": {"electron barrier": {"bar": "missed, with an error in a change of 0.42 eV, against a bar of 0.40 and 1.50 for predicting no change, once two partly finished cases are counted", "least_change_taken_as_resolved": "0.45 eV"}}, "failed": {"a barrier's change between two contacts on one III–V crystal": "an error in a change of 0.22 eV, against a bar of 0.40 and 0.17 for predicting no change", "a barrier's change between two nitrides or other such compounds on Si or Ge": "an error in a change of 0.36 eV, against a bar of 0.40 and 0.26 for predicting no change"}}, "notes": ["with one cell, the barrier is that of the arrangement found, and another search could give a different one", "arsenic's chemical potential is against its layers as r²SCAN relaxed them, which lie much further apart than in grey arsenic", "every interface is clean and at 0 K; the search lets the outer 3 to 4 Å of each crystal mix, which for a reactive metal can take up most or all of the contact, as that may be only 11 Å thick", "the search is short and can miss the lowest arrangement, and the barriers have no image lowering or band bending", "the k-mesh is shifted to leave out the zone's centre, so states at a band's very edge aren't sampled; a negative barrier means that the Fermi level lies in the band, and its size is rough", "VASP supplied the band edges' small steps from the k-mesh to the true extrema, and the spin–orbit shift", "the two mixed elements' chemical potentials differ as the energies of formation of InAs and InP do, or as nearly as the contact allows", "In₂AsP is an ordered crystal, which stands for the alloy with equal parts"], "caution": "Some of these results are doubtful; see the notes after them.", "electron_barrier_eV": 0.13, "hole_barrier_eV": 0.62, "hse06_band_gap_eV": 0.75, "interface_energy_J_per_m2": 0.49, "interface_energy_with_no_reservoir_J_per_m2": 0.66, "values_are": "means over the cells", "cells_without_a_result": 0, "barrier_standard_error_eV": 0.14, "barrier_standard_error_is": "from the 0.14 eV by which such a contact's cells usually scatter", "chemical_potentials_against_the_elements_eV": {"In": -0.37, "As": -0.39, "P": -0.37, "Au": -0.34, "Ga": -0.17}, "cells": [{"contact_face": "(100)", "contact_strains_percent": [-1.5, -1.5], "area_angstrom2": 36.1, "formula": "As10Au8Ga16In18P10", "electron_barrier_eV": 0.13, "hole_barrier_eV": 0.62, "interface_energy_J_per_m2": 0.49, "k_mesh": [4, 4, 1], "largest_force_eV_per_angstrom": 0.051, "relaxation_settled": true, "thickest_mixed_layer_angstrom": 0.0, "contact_atoms": 24, "contact_atoms_over_3.6_angstrom_from_the_semiconductors": 20, "structure_from_the_learned_potential": {"lattice_angstrom": [[4.247, 4.248, 0.0], [-4.247, 4.248, 0.0], [-0.018, -0.101, 41.74]], "species": ["Ga", "Ga", "Ga", "Ga", "Au", "Au", "Ga", "Ga", "P", "P", "In", "In", "As", "As", "In", "In", "P", "P", "In", "In", "As", "As", "In", "In", "P", "P", "In", "In", "As", "As", "In", "In", "P", "P", "In", "In", "As", "As", "In", "In", "P", "P", "In", "In", "As", "As", "Ga", "Ga", "Au", "Au", "Ga", "Ga", "Ga", "Ga", "Au", "Au", "Ga", "Ga", "Ga", "Ga", "Au", "Au"], "cartesian_positions_angstrom": [[2.139, 2.142, -17.686], [-2.109, 2.142, -17.686], [0.014, 4.275, -17.722], [0.014, 0.027, -17.722], [2.139, 4.265, -16.214], [-2.108, 4.265, -16.214], [2.119, 2.145, -14.76], [-2.128, 2.145, -14.76], [-0.002, 2.133, -13.533], [-0.003, 6.381, -13.533], [0.002, 4.257, -12.057], [0.002, 0.009, -12.058], [-2.121, 4.253, -10.505], [2.127, 4.253, -10.504], [2.123, 2.129, -8.954], [2.123, 6.377, -8.954], [0.0, 6.372, -7.501], [0.0, 2.124, -7.501], [0.0, 0.0, -6.048], [0.0, 4.248, -6.048], [2.124, 4.248, -4.501], [-2.124, 4.248, -4.501], [2.124, 2.124, -2.952], [2.124, 6.372, -2.952], [0.0, 6.372, -1.5], [0.0, 2.124, -1.5], [0.0, 0.0, -0.047], [0.0, 4.248, -0.047], [2.124, 4.248, 1.5], [-2.124, 4.248, 1.5], [2.124, 2.124, 3.048], [2.124, 6.372, 3.048], [0.0, 6.372, 4.501], [0.0, 2.124, 4.501], [0.0, 0.0, 5.954], [0.0, 4.248, 5.954], [2.124, 4.248, 7.501], [-2.124, 4.248, 7.501], [2.119, 2.124, 9.051], [2.119, 6.372, 9.051], [-0.004, 2.117, 10.503], [-0.004, 6.365, 10.504], [-0.005, 8.489, 11.962], [-0.005, 4.241, 11.961], [-2.128, 4.247, 13.546], [2.119, 4.246, 13.547], [2.119, 6.371, 14.862], [-2.128, 6.371, 14.862], [-0.005, 2.07, 16.319], [-0.005, 6.318, 16.319], [-0.008, 8.441, 17.82], [-0.008, 4.194, 17.82], [2.118, 6.296, 17.792], [-2.13, 6.296, 17.792], [2.116, 4.166, 19.36], [-2.132, 4.166, 19.36], [-0.008, 8.423, 20.922], [2.12, 6.292, 20.92], [-0.008, 4.176, 20.922], [-2.127, 6.292, 20.92], [-0.003, 2.051, 22.483], [-0.003, 6.299, 22.483]]}, "structure_relaxed_in_r2scan": {"lattice_angstrom": [[4.247, 4.248, 0.0], [-4.247, 4.248, 0.0], [-0.03, -0.135, 41.72]], "species": ["Ga", "Ga", "Ga", "Ga", "Au", "Au", "Ga", "Ga", "P", "P", "In", "In", "As", "As", "In", "In", "P", "P", "In", "In", "As", "As", "In", "In", "P", "P", "In", "In", "As", "As", "In", "In", "P", "P", "In", "In", "As", "As", "In", "In", "P", "P", "In", "In", "As", "As", "Ga", "Ga", "Au", "Au", "Ga", "Ga", "Ga", "Ga", "Au", "Au", "Ga", "Ga", "Ga", "Ga", "Au", "Au"], "cartesian_positions_angstrom": [[2.145, 2.141, -17.744], [-2.102, 2.141, -17.744], [0.009, 4.269, -17.728], [0.009, 0.021, -17.728], [2.131, 4.264, -16.238], [-2.117, 4.264, -16.238], [2.121, 2.148, -14.712], [-2.126, 2.148, -14.712], [-0.002, 2.129, -13.497], [-0.002, 6.377, -13.497], [0.0, 4.254, -12.038], [0.0, 0.006, -12.038], [-2.123, 4.251, -10.492], [2.124, 4.251, -10.492], [2.123, 2.127, -8.953], [2.124, 6.375, -8.953], [0.0, 6.372, -7.501], [0.0, 2.124, -7.501], [0.0, 0.0, -6.048], [0.0, 4.248, -6.048], [2.124, 4.248, -4.501], [-2.124, 4.248, -4.501], [2.124, 2.124, -2.952], [2.124, 6.372, -2.952], [0.0, 6.372, -1.5], [0.0, 2.124, -1.5], [0.0, 0.0, -0.047], [0.0, 4.248, -0.047], [2.124, 4.248, 1.5], [-2.124, 4.248, 1.5], [2.124, 2.124, 3.048], [2.124, 6.372, 3.048], [0.0, 6.372, 4.501], [0.0, 2.124, 4.501], [0.0, 0.0, 5.954], [0.0, 4.248, 5.954], [2.124, 4.248, 7.501], [-2.124, 4.248, 7.501], [2.122, 2.125, 9.046], [2.122, 6.373, 9.046], [-0.001, 2.129, 10.492], [-0.001, 6.377, 10.492], [-0.001, 8.501, 11.943], [-0.001, 4.253, 11.943], [-2.125, 4.268, 13.517], [2.123, 4.268, 13.517], [2.119, 6.397, 14.828], [-2.128, 6.397, 14.828], [-0.003, 2.092, 16.344], [-0.003, 6.34, 16.344], [-0.004, 8.458, 17.836], [-0.004, 4.211, 17.836], [2.121, 6.281, 17.842], [-2.126, 6.281, 17.842], [2.119, 4.149, 19.392], [-2.128, 4.149, 19.392], [-0.004, 8.39, 20.912], [2.118, 6.275, 20.914], [-0.004, 4.142, 20.912], [-2.129, 6.275, 20.914], [-0.006, 2.014, 22.43], [-0.006, 6.262, 22.43]]}}], "notes_on_the_results": {"notes": ["in cell 1 the two interfaces together are rich in the semiconductor's anions, as the search could choose among a face's endings and add atoms; a real contact with fewer to draw on could have another barrier", "the search could add or remove atoms at the chemical potentials given, as if from a reservoir, and the interface energy includes what that gained; had the two crystals been their only source, with pure elements left over or the alloy's proportions shifted, the same cells would give 0.66 J/m², or less if those elements reacted in turn", "along (001) this ordered alloy is a stack of pure planes, and the search tried only three of each face's four endings, so which parent compound's layer meets the contact, and a surplus of up to a plane, may come from that limit or from only a slight preference"]}, "run_times": ["structure search with the learned potential PET-MAD, 2 runs (62 to 160 atoms): 344 to 709 s each on 16 vCPUs (AMD EPYC).", "r²SCAN relaxation in our DFT code (62 atoms): 56 s on 16 vCPUs (AMD EPYC).", "r²SCAN single point in our DFT code (62 atoms): 179 s on 16 vCPUs (Intel Xeon)."]}